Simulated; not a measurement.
{"formula": "MgTa2O6", "space_group": "P4_2/mnm", "property": "infrared spectrum", "method": {"name": "r²SCAN, from the harmonic vibrations at Γ and the Born charges", "program": "dft", "known_error": "In our tests of r²SCAN on 200 measured infrared and Raman lines of 41 crystals, half of the frequencies were within 1.6% and nine in ten within 7%, soft ones worst, but no intensity was compared with a measurement."}, "notes": ["By symmetry, the optical modes are 4A1g + 2B1g + 4B2g + 6Eg, seen in Raman spectra alone; 4A2u + 8Eu, seen in infrared spectra alone; and A1u + 2A2g + 5B1u + B2u, seen in neither.", "The lines are at their harmonic, transverse frequencies. Stability away from Γ wasn't calculated. Only some are described one by one, mostly the strongest. Intensities are areas, averaged over directions and for a mole of the formula as it's written. A relative one has the largest as 100, and is null where symmetry forbids the line. Brackets give the direction of the field that is absorbed. Only the main shares of the kinetic energy are given. A line with no motion named may still stretch bonds.", "The values leave out spin–orbit coupling.", "The remaining notes are on the crystal's structure and ground state.", "A real form can lie above another if it is made at high pressure or temperature. DFT can also misrank two forms, as r²SCAN puts rutile above anatase, and hcp Co above bcc.", "In a wide-gap oxide of Ti, V, Nb, Ta, Mo or W, the gap in r²SCAN is typically 0 to 15% below the measured edge of absorption, by our tests."], "caution": "Some of these results are doubtful; see the notes after them.", "values": {"infrared_active_lines": 12, "strongest_line_cm-1": 277, "its_intensity_km_per_mol": 3993, "total_intensity_km_per_mol": 13483, "highest_polar_longitudinal_frequency_cm-1": 884, "lines": [{"frequency_cm-1": 25, "symmetry": "Eg", "relative_intensity": null, "raman_active": true, "kinetic_energy": "Ta 100%"}, {"frequency_cm-1": 214, "symmetry": "Eu (⊥ c)", "relative_intensity": 94, "raman_active": false, "kinetic_energy": "O 74%, Ta 23%"}, {"frequency_cm-1": 277, "symmetry": "Eu (⊥ c)", "relative_intensity": 10, "raman_active": false, "kinetic_energy": "Mg 79%", "motion": "stretches Mg–O"}, {"frequency_cm-1": 277, "symmetry": "A2u (∥ c)", "relative_intensity": 100, "raman_active": false, "kinetic_energy": "O 79%, Ta 21%", "motion": "stretches Ta–O"}, {"frequency_cm-1": 323, "symmetry": "Eu (⊥ c)", "relative_intensity": 8, "raman_active": false, "kinetic_energy": "Mg 50%, O 43%"}, {"frequency_cm-1": 374, "symmetry": "A2u (∥ c)", "relative_intensity": 8, "raman_active": false, "kinetic_energy": "Mg 95%", "motion": "stretches Mg–O"}, {"frequency_cm-1": 521, "symmetry": "Eu (⊥ c)", "relative_intensity": 86, "raman_active": false, "kinetic_energy": "O 93%", "motion": "stretches Ta–O"}, {"frequency_cm-1": 559, "symmetry": "A2u (∥ c)", "relative_intensity": 7, "raman_active": false, "kinetic_energy": "O 100%", "motion": "stretches Ta–O"}, {"frequency_cm-1": 572, "symmetry": "Eu (⊥ c)", "relative_intensity": 12, "raman_active": false, "kinetic_energy": "O 99%", "motion": "stretches Ta–O"}, {"frequency_cm-1": 891, "symmetry": "B2g", "relative_intensity": null, "raman_active": true, "kinetic_energy": "O 99%", "motion": "stretches Ta–O"}], "all_absorbing_lines_cm-1": [151, 214, 277, 277, 304, 323, 374, 444, 521, 559, 572, 866], "their_relative_intensities": [0, 94, 10, 100, 4, 8, 8, 6, 86, 7, 12, 3]}, "structure": {"cell": {"a": 4.724, "c": 9.191}, "sites": [["Mg", "2a", 0, 0, 0], ["Ta", "4e", 0, 0, 0.3322], ["O", "4f", 0.3106, 0.3106, 0], ["O", "8j", 0.2977, 0.2977, 0.3244]], "relaxed_in": "r²SCAN", "starting_structure": "a measured one from the Crystallography Open Database"}, "ground_state": {"method": "r²SCAN", "program": "dft", "energy_above_hull_meV_per_atom": 6, "magnetic_order": "none"}, "notes_on_the_results": {"notes": ["The second strongest line, at 214 cm⁻¹, is 94% as strong as the strongest, so a small error could make them change places.", "The Born charges, as means over directions and each element's atoms, are 2.36 for Mg, 7.12 for Ta and −2.77 for O.", "The remaining notes are on the crystal's structure and ground state.", "The crystal lies 6 meV per atom above another structure of this formula, one built by analogy with a form of CdTa₂O₆, in space group Pbcn."]}, "run_times": {"this_property": ["r²SCAN DFPT Γ-point phonons, permittivity and Born charges with their ground state (18 atoms, 75 k-points, 144-point k-mesh for the field's response in a reduced basis): 1.7 min on 16 vCPUs (AMD EPYC)."]}}